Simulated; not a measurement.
{"formula": "K3AsBr6", "space_group": "P2_1/c", "property": "band gap", "method": {"name": "HSE06, without phonons or spin–orbit coupling, but for the values that name the coupling", "program": "dft", "known_error": "In our tests on 150 semiconductors to which it gave 1 to 4 eV, HSE06 missed the measured gap by 0.3 eV on average, and was up to about 1 eV too narrow in ionic ones."}, "notes": ["In our tests on 16 gaps under 4 eV, HSE06 with the coupling was 0.2 eV narrower than measured on average, and it can be 1 eV narrower in an ionic crystal.", "Coordinates of k are in the reciprocal axes of the conventional cell."], "caution": "The crystal's structure or ground state is in some doubt; see the notes after the results.", "structure": {"cell": {"a": 7.399, "b": 8.17, "c": 13.091, "beta": 123.69}, "sites": [["K", "2a", 0, 0, 0], ["K", "4e", 0.2136, 0.095, 0.7524], ["As", "2d", 0.5, 0, 0.5], ["Br", "4e", 0.1452, 0.1635, 0.4437], ["Br", "4e", 0.2837, 0.717, 0.4354], ["Br", "4e", 0.401, 0.0403, 0.2734]], "relaxed_in": "r²SCAN+rVV10", "starting_structure": "a calculated one from the Alexandria database"}, "values": {"band_gap_eV": 3.87, "gap_type": "indirect", "valence_top_at": "zone-boundary point k = (0, 0.5, 0.5)", "conduction_bottom_at": "zone-boundary point k = (0.5, 0, 0)", "least_direct_gap_eV": 3.95, "least_direct_gap_at": "zone-boundary point k = (0.5, 0, 0)", "band_gap_with_spin_orbit_eV": 3.78}, "ground_state": {"method": "r²SCAN+rVV10", "program": "dft", "energy_above_hull_meV_per_atom": 23, "band_gap_eV": 3.32, "magnetic_order": "none"}, "notes_on_the_results": {"notes": ["The gap with spin–orbit coupling is HSE06's, less the 0.09 eV that the coupling takes from the gap in r²SCAN on this structure.", "The remaining notes are on the crystal's structure and ground state.", "Learned potentials relaxed some other structures of this formula and put them higher, and DFT didn't calculate them, so one may still be lower."]}, "run_times": {"this_property": ["HSE06 single point with band energies (20 atoms, 8 k-points, bands at 5 k-points): 24 s on 16 vCPUs (AMD EPYC).", "r²SCAN single point (20 atoms, 18 k-points): 11 s on 4 vCPUs (AMD EPYC).", "r²SCAN single point (20 atoms, 60 k-points): 11 s on 16 vCPUs (Intel Xeon).", "r²SCAN single point with band energies, 3 runs (20 atoms, 18 k-points): from 6 s (bands at 11 k-points) to 13 s (bands at 70 k-points) on 16 vCPUs (AMD EPYC), summing to 27 s.", "r²SCAN+SOC single point with band energies (20 atoms, 18 k-points, with a search for the band edges over many further k-points): 18 s on 16 vCPUs (AMD EPYC).", "Together these used 22 vCPU-minutes.", "Of these, the runs added for a study of the band edges with spin–orbit coupling (methods run: r²SCAN, r²SCAN+SOC) used 16 vCPU-minutes.", "A calculation may also rest on runs that weren't added for it."]}}